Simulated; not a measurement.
{"what": "The passage of one Mo atom through monolayer 1T-PtS₂ with no defect.", "series": ["Metals through monolayer 1T-PtS₂ with no defect (the metal changes)", "Mo through openings in monolayer 1T-PtS₂ (the opening changes)", "Mo through sheets with no defect (the sheet changes)"], "method": "Plane-wave PAW DFT in our DFT code, with a smooth cutoff about 570 eV, Gaussian smearing of 0.01 eV, a dipole correction and a search for lower electronic states at each minimum and top. Structures, and every value that names no other method, are from r²SCAN+rVV10 on Γ alone, at its own lattice constant. The values of HSE06+rVV10, rev-vdW-DF2, RPBE are single points at those structures, and not their own minima or saddles. HSE06's rVV10 has our DFT code's own fitted damping. RPBE has no dispersion. Each value under energies includes the change that r²SCAN+rVV10 gave on a Γ-centred 3×3 k-mesh. The periodic cell is neutral, with one guest, and the sheet free-standing, with no substrate, metal film or field. Energies are static, with no zero-point or thermal terms, and with collinear spin and no spin–orbit coupling.", "search": "The learned potential PET-MAD-S 1.6 proposed the structures: it dropped the atom on up to ten spots of each face (or of one, where they're alike) and put it at 16 random places in the sheet, all within 2.4 Å of the cell's middle, and relaxed 4 ways through, of which 2 had their minima relaxed in DFT. The minima and tops given here were then relaxed in r²SCAN+rVV10, with every atom free and the cell fixed, the tops by a climbing elastic band. The atom was also dropped on any of the usual sites that those lacked, and straight over the potential's best landing, in r²SCAN+rVV10 itself. The path is the lowest over all those hops, which may be joined through copies by symmetry. Hops that looked far lower than the highest weren't climbed. No search was made for a path on which one of the sheet's atoms goes on in the guest's place, so a lower route may exist. Bands were split at their relaxed dips, which then count as stops.", "lab_check": "The barriers are unchecked, as we found no measured one for a metal's passage through a known opening. Against related measurements, mostly on supported sheets or bulk crystals, r²SCAN+rVV10 missed two of our marks. Taking a top under the free atom's energy plus 0.3 eV as passable, it gave 4 of 5 reported outcomes (3 of them inferred with DFT's help), but not the only one that was blocked, Au at bilayer silica. For K on graphene it gave a binding 46% (0.46 eV) stronger, and a height just over 7% lower, than those on graphite, against marks of 25% and 7%. It met our marks on 6 bond lengths in graphene's holes (1.2% off on average; 4 are EXAFS fits of N-doped carbon powders) and on adatoms' sites and magnetism (5 of 6 right, but not Co's site).", "known_errors": "The search can miss a lower path or minimum. A second one, with other random starts and twice the effort, moved 5 of 58 random cases' barriers by over 0.1 eV: one down by 0.4 eV (53%), and four up by 8 to 14%. Another learned potential led DFT to a barrier over 0.1 eV lower in 2 of 27 (by 4 to 5%), and to such a deeper minimum in 1 of 28 (by 7% of its binding). Cells about twice as large moved 10 barriers by 0.05 eV on average (1.5% of their mean, but 45% of the smallest), and their binding energies by up to 7%, though the cases that depend most on the k-mesh weren't among them. In 4 cases VASP, on the same structures, differed by up to 0.02 eV in the barrier (at most 8%) and up to 0.13 eV in the binding energy (29% of that one).", "definitions": "A minimum counts if the guest has pulled none of the sheet's atoms from its place, or else only where no other was found. A landing is the lowest such one that an atom dropped from that side relaxed into, which can lie within the sheet, or at which the proposed paths stopped at over 1.8 Å from the middle on that side, if the way from there has the same top. A barrier is the path's top over that landing, so it leaves out the energy to get away again afterwards. The binding energy is the free atom's and the empty sheet's, less that of the deepest minimum that counts, which needn't lie on the path. A height is over the sheet's middle plane, as that lies about the atom. The solid metal is bcc Mo. Where the atom slides on from such a landing, over humps of under 0.1 eV, to a minimum that still lies over 0.2 Å on its side, that is the landing instead.", "empty_sheet": {"cell": "Pt16S32", "unstrained_lattice_constant_A": 3.524, "faces_are_alike": true, "widest_straight_channel_radius_to_the_nuclei_A": 1.16, "cell_moment_muB": {"r²SCAN+rVV10": 0.0, "HSE06+rVV10": 0.0, "rev-vdW-DF2": 0.0, "RPBE": 0.0}, "highest_filled_and_lowest_empty_level_from_the_upper_vacuum_eV": {"r²SCAN+rVV10": [-6.82, -4.58], "HSE06+rVV10": [-7.11, -4.36]}}, "free_atom_moment_muB": {"r²SCAN+rVV10": 6.0, "HSE06+rVV10": 6.0, "rev-vdW-DF2": 6.0, "RPBE": 6.0}, "outcome": "From above the atom can stop at a height of 2.5 Å, but a way that never rises more than 0.1 eV above that leads on to a minimum that is 2.27 eV lower, in r²SCAN+rVV10 on the coarser k-mesh. So that minimum is taken as the landing. In its deepest minimum the guest has taken the site of one Pt, which it has pushed 1.9 Å away. That minimum still counts, as that atom keeps at least half of its bonds.", "energies": {"barrier_from_above_eV": {"r²SCAN+rVV10": 1.86, "HSE06+rVV10": 1.6, "rev-vdW-DF2": 1.71, "RPBE": 1.84}, "binding_energy_eV": {"r²SCAN+rVV10": 4.12, "HSE06+rVV10": 3.81, "rev-vdW-DF2": 4.89, "RPBE": 3.89}, "top_over_the_free_atom_eV": {"r²SCAN+rVV10": -2.17, "HSE06+rVV10": -2.02, "rev-vdW-DF2": -3.12, "RPBE": -1.99}, "top_over_the_deepest_minimum_eV": {"r²SCAN+rVV10": 1.94, "HSE06+rVV10": 1.79, "rev-vdW-DF2": 1.77, "RPBE": 1.9}, "deepest_minimum_over_the_solid_metal_eV": {"r²SCAN+rVV10": 1.88}, "top_over_the_solid_metal_eV": {"r²SCAN+rVV10": 3.82}}, "agreement": {"barrier_from_above": "The 4 functionals span 0.26 eV (14% of r²SCAN+rVV10's value), and agree on the sign.", "binding_energy": "The 4 functionals span 1.08 eV (26% of r²SCAN+rVV10's value), and agree on the sign.", "top_over_the_free_atom": "The 4 functionals span 1.13 eV (52% of r²SCAN+rVV10's value), and agree on the sign."}, "rates": {"about": "log₁₀ of the passages a second of an atom at the upper landing, by Arrhenius's law with an assumed, and not calculated, attempt frequency of 10¹³ per second. It leaves out getting away on the far side, and the atom's leaving by easier ways.", "at_100_C": {"r²SCAN+rVV10": -12.1, "HSE06+rVV10": -8.6, "rev-vdW-DF2": -10.1, "RPBE": -11.9, "spread_in_decades": 3.5}, "at_400_C": {"r²SCAN+rVV10": -0.9, "HSE06+rVV10": 1.0, "rev-vdW-DF2": 0.2, "RPBE": -0.8, "spread_in_decades": 1.9}}, "landing_from_above": {"height_A": 0.58, "nearest_neighbours_A": {"S": [2.27, 2.27, 2.38, 2.38], "Pt": [2.56]}, "guest_hirshfeld_moment_muB": 1.07, "guest_bader_charge_e": 1.48, "sheet_bonds_opened": ["Pt–S from 2.39 to 4.20 Å", "Pt–S from 2.39 to 4.18 Å", "Pt–S from 2.39 to 3.26 Å"], "largest_move_of_a_sheet_atom_A": 1.86, "cell_moment_muB": {"r²SCAN+rVV10": 2.0, "HSE06+rVV10": 2.0, "rev-vdW-DF2": 2.0, "RPBE": 2.0}, "highest_filled_and_lowest_empty_level_from_the_upper_vacuum_eV": {"r²SCAN+rVV10": [-5.52, -5.03], "HSE06+rVV10": [-5.71, -4.85]}}, "deepest_minimum": {"height_A": 0.48, "nearest_neighbours_A": {"S": [2.27, 2.33, 2.37, 2.43], "Pt": [2.55, 3.06]}, "guest_hirshfeld_moment_muB": 1.25, "guest_bader_charge_e": 1.48, "sheet_bonds_opened": ["Pt–S from 2.39 to 3.94 Å", "Pt–S from 2.39 to 3.27 Å", "Pt–S from 2.39 to 4.46 Å"], "largest_move_of_a_sheet_atom_A": 1.91, "cell_moment_muB": {"r²SCAN+rVV10": 2.0, "HSE06+rVV10": 2.0, "rev-vdW-DF2": 2.0, "RPBE": 2.0}, "highest_filled_and_lowest_empty_level_from_the_upper_vacuum_eV": {"r²SCAN+rVV10": [-5.64, -5.07], "HSE06+rVV10": [-5.91, -4.86]}}, "top_of_the_path": {"height_A": 0.56, "nearest_neighbours_A": {"S": [2.24, 2.38, 2.4, 2.42, 2.48], "Pt": [2.55, 2.8, 2.92]}, "guest_hirshfeld_moment_muB": 0.95, "guest_bader_charge_e": 1.47, "sheet_bonds_opened": ["Pt–S from 2.39 to 4.73 Å", "Pt–S from 2.39 to 3.40 Å", "Pt–S from 2.39 to 3.58 Å"], "sheet_bonds_made": ["Pt–Pt from 3.52 to 2.51 Å"], "largest_move_of_a_sheet_atom_A": 1.38, "cell_moment_muB": {"r²SCAN+rVV10": 2.0, "HSE06+rVV10": 2.0, "rev-vdW-DF2": 2.0, "RPBE": 2.0}, "about_the_moments": "On the finer k-mesh r²SCAN+rVV10 gives the cell 1.78 μB, so these moments, and the splitting of any levels, come partly from the coarser one.", "highest_filled_and_lowest_empty_level_from_the_upper_vacuum_eV": {"r²SCAN+rVV10": [-5.62, -5.34], "HSE06+rVV10": [-5.85, -5.2]}, "energy_of_bending_the_sheet_alone_eV": 7.04}, "path": {"about": "From above to below, in r²SCAN+rVV10, without the finer mesh. Energies count from the landing from above, and the images' include the smearing's entropy.", "steps": [{"minimum_eV": 0.0, "height_A": 0.58, "nearest_neighbours_A": {"S": [2.27, 2.27, 2.38, 2.38], "Pt": [2.56]}}, {"hop": "a copy of another by symmetry", "top_eV": 1.83, "images_height_A": [0.58, 0.5, 0.72, 0.64, 0.56, 0.37, 0.33], "images_eV": [0.0, 0.13, 1.21, 1.29, 1.83, 1.04, 0.75], "images_cell_moment_muB": [2.0, 2.0, 2.0, 2.0, 2.0, 0.0, 0.0]}, {"minimum_eV": 0.75, "height_A": 0.33, "nearest_neighbours_A": {"S": [2.23, 2.4, 2.4, 2.45, 2.45], "Pt": [2.54, 2.85, 2.85]}}, {"hop": "climbed", "top_eV": 1.37, "images_height_A": [0.33, 0.05, 0.1, 0.09, -0.28, -0.33, -0.58], "images_eV": [0.75, 1.37, 1.25, 0.76, 0.76, 0.36, 0.0], "images_cell_moment_muB": [0.0, 2.0, 2.0, 2.0, 2.0, 2.0, 2.0]}, {"minimum_eV": 0.0, "height_A": -0.58, "nearest_neighbours_A": {"S": [2.27, 2.27, 2.38, 2.38], "Pt": [2.56]}}]}, "structures": {"about": "Cartesian positions in Å, from r²SCAN+rVV10, of the guest and of 24 of the sheet's atoms about its way.", "cell": [[14.094, 0.0, 0.0], [-7.047, 12.206, 0.0], [0.0, 0.0, 16.0]], "empty": ["Pt -0.88 1.53 0.00", "S 0.88 0.51 1.25", "S -0.88 -0.51 -1.25", "Pt -2.64 4.58 0.00", "S -0.88 3.56 1.25", "S -2.64 2.54 -1.25", "Pt 0.88 -1.53 0.00", "S 2.64 -2.54 1.25", "S 0.88 -3.56 -1.25", "Pt 2.64 1.53 0.00", "S 4.40 0.51 1.25", "S 2.64 -0.51 -1.25", "Pt 0.88 4.58 0.00", "S 2.64 3.56 1.25", "S 0.88 2.54 -1.25", "S -0.88 5.59 -1.25", "Pt 4.40 -1.53 0.00", "S 4.40 2.54 -1.25", "Pt -4.40 1.53 0.00", "S -2.64 0.51 1.25", "S -4.40 -0.51 -1.25", "Pt -2.64 -1.53 0.00", "S -0.88 -2.54 1.25", "S -2.64 -3.56 -1.25"], "landing_from_above": ["Mo -0.56 1.69 0.62", "Pt -1.35 1.26 -1.78", "S 1.04 0.39 1.57", "S -0.79 -0.92 -1.57", "Pt -2.64 4.60 0.03", "S -0.91 3.74 1.55", "S -2.96 2.83 -1.57", "Pt 0.90 -1.54 0.03", "S 2.67 -2.53 1.34", "S 0.93 -3.59 -1.21", "Pt 2.64 1.52 0.14", "S 4.46 0.51 1.34", "S 2.67 -0.49 -1.15", "Pt 0.87 4.58 0.13", "S 2.65 3.57 1.37", "S 0.79 2.49 -1.18", "S -0.85 5.61 -1.16", "Pt 4.43 -1.51 0.08", "S 4.36 2.52 -1.16", "Pt -4.38 1.57 -0.07", "S -2.58 0.55 1.15", "S -4.37 -0.49 -1.30", "Pt -2.59 -1.52 -0.07", "S -0.88 -2.54 1.23", "S -2.65 -3.60 -1.24"], "deepest_minimum": ["Mo 0.42 -1.60 0.52", "Pt -0.88 1.54 0.07", "S 0.90 0.53 1.33", "S -0.84 -0.53 -1.18", "Pt -2.66 4.59 0.05", "S -0.90 3.58 1.31", "S -2.63 2.54 -1.18", "Pt 1.43 -1.80 -1.81", "S 2.58 -2.49 1.17", "S 0.78 -3.95 -1.51", "Pt 2.65 1.55 -0.05", "S 4.39 0.52 1.20", "S 3.01 -0.22 -1.62", "Pt 0.86 4.59 0.06", "S 2.60 3.54 1.31", "S 0.85 2.57 -1.21", "S -0.90 5.61 -1.20", "Pt 4.39 -1.48 -0.08", "S 4.43 2.62 -1.24", "Pt -4.40 1.53 0.06", "S -2.63 0.54 1.36", "S -4.34 -0.53 -1.13", "Pt -2.63 -1.53 0.18", "S -1.14 -2.75 1.71", "S -2.67 -3.53 -1.11"], "top_of_the_path": ["Mo 0.03 1.17 0.76", "Pt -2.21 1.71 -0.33", "S 1.57 0.16 2.05", "S -0.78 -0.29 -0.93", "Pt -2.75 4.56 -0.34", "S -0.84 3.38 1.19", "S -3.18 2.82 -2.02", "Pt 1.01 -1.55 0.31", "S 2.85 -2.73 1.41", "S 0.90 -3.42 -1.14", "Pt 2.77 1.47 0.30", "S 4.64 0.43 1.42", "S 2.72 -0.53 -0.99", "Pt 0.91 4.52 0.03", "S 2.70 3.61 1.40", "S 1.05 2.38 -1.04", "S -0.80 5.53 -1.33", "Pt 4.51 -1.59 0.11", "S 4.29 2.52 -1.17", "Pt -4.71 1.64 -0.56", "S -2.16 0.43 1.64", "S -4.33 -0.57 -1.30", "Pt -2.55 -1.48 0.17", "S -0.81 -2.58 1.42", "S -2.63 -3.45 -1.17"]}, "run_times": ["relaxation with r²SCAN+rVV10 in our DFT code (3 atoms): 8 s on 8 vCPUs (AMD EPYC).", "starting structures, relaxed by the learned potential PET-MAD-S 1.6 (48 atoms): 29 s on 4 vCPUs (AMD EPYC).", "r²SCAN+rVV10 relaxations in our DFT code, with searches for lower electronic states, 14 runs (48 to 49 atoms): 41 to 407 s each on 16 vCPUs (AMD EPYC).", "a search for resting places and paths, by the learned potential PET-MAD-S 1.6 (49 atoms): 1,004 s on 8 vCPUs (Intel Xeon).", "r²SCAN+rVV10 climbing elastic band in our DFT code, with a search for lower electronic states at its top, 6 runs (49 atoms): 582 to 1,644 s each on 16 vCPUs (AMD EPYC, Intel Xeon).", "single points in our DFT code, with searches for lower electronic states, by r²SCAN+rVV10, rev-vdW-DF2, RPBE, 5 runs (1 to 49 atoms): 42 to 534 s each on 16 vCPUs (AMD EPYC).", "HSE06+rVV10 single point in our DFT code, started from r²SCAN+rVV10's, with searches for lower electronic states, 3 runs (48 to 49 atoms): 26 to 35 s each on one H100.", "HSE06+rVV10 single point in our DFT code, started from r²SCAN+rVV10's, with searches for lower electronic states, 2 runs (1 to 49 atoms): 19 to 26 s each on one H200.", "single points in our DFT code, with searches for lower electronic states, by r²SCAN+rVV10 (48 atoms): 449 s on 16 vCPUs (AMD EPYC).", "r²SCAN+rVV10 relaxation of the solid metal in our DFT code (1 atoms): 11 s on 8 vCPUs (AMD EPYC)."]}